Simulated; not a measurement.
{"formula": "AgBiF4", "space_group": "P4/mmm", "property": "point defect", "of": {"defect": "Ag on Bi's site"}, "method": {"name": "r²SCAN supercell at one k-point, searched from several starting structures in PBEsol, relaxed in VASP, given its energies by single points in our DFT code, corrected for its size, and set against HSE06's band edges", "program": "VASP 6.6.1 for the supercells' structures, with our DFT code for their energies, our DFT code for the band edges and the permittivity, and pydefect 0.10.1 for the correction", "known_error": "This sort of defect wasn't checked systematically, but donors' levels deeper than 0.1 eV were 0.4 eV from measured ones on average, and anion vacancies' 0.6 eV, and localised holes were up to 0.8 eV too deep; formation energies were 0.5 eV off for Schottky and Frenkel pairs, nearly all in halides, and a like calculation of neutral oxygen vacancies was 0.8 eV off. All those tests but the oxygen vacancies' had VASP's energies for the supercells, and not our DFT code's. The cells weren't relaxed again in our DFT code, which would usually change the energies only slightly. A capture's relaxation and emission peak are more sensitive to that."}, "notes": ["Charges from 0 to −4 were calculated, in a supercell of 48 atoms whose images lie 9.8 Å apart. There, at one mean-value k-point, away from Γ, VASP relaxed 17 defect structures with PBEsol, and then, with r²SCAN, the best at each charge that the defect held. A relaxation stops, often at its first step in the second functional, once it is predicted to gain under 4 meV more in the first or 8 meV in the second, and that gain is counted. One that runs out of steps may have up to 50 meV left. The size correction (after Kumagai and Oba) uses a static permittivity of 9 to 75 by axis.", "Each charge's spin was chosen at a k-point that splits degenerate levels, and in PBEsol unless another came close there, so a higher one may be the true one. Only the nearest neighbours are listed, so longer bonds may be left out. In such a compound of Bi, HSE06's gap may be too wide as well as too narrow, and the levels' depths err with it. The edges' error also passes into the formation energies of charged states, and of those with a shallow or localised carrier.", "The remaining notes are on the crystal's structure and ground state.", "r²SCAN puts Cu's and Ag's filled d levels too high, so such a compound's gap is typically 1 to 2 eV too narrow, and can close.", "With spin–orbit coupling a gap in r²SCAN is usually too narrow, so it needn't be nearer the real one than the gap without."], "caution": "Some of these results are doubtful; see the notes after them.", "structure": {"cell": {"a": 3.957, "c": 5.816}, "sites": [["Ag", "1a", 0, 0, 0], ["Bi", "1d", 0.5, 0.5, 0.5], ["F", "4i", 0, 0.5, 0.2734]], "relaxed_in": "r²SCAN", "starting_structure": "a calculated one, made by putting other elements into a structure from the Materials Project or the Crystallography Open Database and relaxing it with the learned potential PET-OMat"}, "values": {"host_band_gap_eV": 3.81, "stable_charges": [0, -1, -2], "further_charges_may_be_stable": true, "transition_levels": [{"charges": "0/-1", "above_valence_band_eV": null, "below_conduction_band_eV": null}, {"charges": "-1/-2", "above_valence_band_eV": 2.01, "below_conduction_band_eV": 1.8, "kind": "hole localised at the defect"}], "formation_energy_with_fermi_level_at_valence_band_top_eV": {"0": null, "-1": 0.66, "-2": 2.67}, "formation_energy_with_fermi_level_in_mid_gap_eV": -1.25, "growth_for_these_energies": {"favours_the_defect": "most", "chemical_potentials_from_elements_at_0_K_eV": {"Ag": -0.59, "Bi": -5.31}, "in_equilibrium_with": ["the phases into which the crystal would decompose, in its place", "solid AgF from our own calculations", "solid AgBi₄F₁₃ (structure by analogy)", "solid Ag₃F₄ (structure by analogy)"]}, "opposite_growth": {"chemical_potentials_from_elements_at_0_K_eV": {"Ag": -0.31, "Bi": -4.47}, "in_equilibrium_with": ["the phases into which the crystal would decompose, in its place", "solid AgF from our own calculations", "solid AgBi₄F₁₃ (structure by analogy)", "solid Ag₅F₄ from our own calculations"], "adds_to_formation_energy_eV": 0.56}, "unpaired_electrons": {"-1": 1, "-2": 0}, "capture_of_a_carrier": {"charge_before": -1, "captures": "electron", "zero_phonon_line_eV": 1.8, "relaxation_energy_eV": 1.34, "mean_phonon_energy_meV": 42, "huang_rhys_factor": 32.2, "classical_barrier_to_nonradiative_capture_eV": 0.04, "emission_peak_if_radiative_eV": null, "emission_width_at_300_K_eV": null}}, "ground_state": {"method": "r²SCAN", "program": "our DFT code", "energy_above_hull_meV_per_atom": 19, "magnetic_order": "none"}, "notes_on_the_results": {"notes": ["Aligned by the mean electrostatic potential, HSE06's valence-band top lies 1.08 eV below r²SCAN's, and its conduction-band bottom 0.45 eV above r²SCAN's, whose gap is 2.28 eV with the supercell's settings. These values leave out spin–orbit coupling, which narrows the ground state's gap by 0.49 eV. Unless it is said below, a deep level stays put while those edges move, so its depth changes by that edge's shift.", "The formation energies and levels are from single points in our DFT code with r²SCAN, at the same k-point, on the structures that VASP relaxed: the perfect cell's and the defect's at charges of 0, −1 and −2, and also as the trapped hole distorts it. The elements' energies are our DFT code's too, as the chemical potentials are. The structures, the spins, the orbitals that decide which states count, the band masses and the relaxation that follows a capture are VASP's. So are r²SCAN's own gap and band edges above, and the energy by which the perfect crystal traps a carrier, which therefore compares only roughly with the energies here.", "The level (0/−1) isn't given: a further hole may well be held like the one before it, but this method can't show how deeply. At the level (−1/−2) the hole is localised on a single Ag (one with 8 F neighbours). Its energy is taken from the orbital that it empties, in the distorted cell with that orbital filled, since r²SCAN would spread it out, and moves with the valence-band top from r²SCAN to HSE06. It isn't known whether the defect can turn positive.", "At a charge of −2, it has 8 F at 2.53 to 2.55 Å, where Bi had 8 F at 2.38 Å. At a charge of −1 the defect has the localised hole. 79% of its orbital is on one Ag. The Ag's 8 bonds to F, of 2.53 to 2.55 Å, change by between −0.34 and +0.13 Å.", "These energies put the crystal 19 meV per atom above its competing phases of other formulas, which is within the functional's error, so it is taken as level with them, which narrows the chemical potentials' range or fixes them.", "At a charge of −1 the defect can capture an electron from the conduction-band bottom, which frees 1.80 eV. The atoms then move, by 4.2 amu^½ Å in mass-weighted distance, and give 1.34 eV to phonons, so the emission peaks at 0.46 eV. Of that relaxation, 0.44 eV is the correction for the cell's size, mostly for the ions' polarisation beyond it. The motion and its forces are only those within the cell. By the forces that set off that motion, the phonons' mean energy is 42 meV, and so the Huang–Rhys factor is 32. That makes the band 0.56 eV wide at half its height in the cold, and 0.68 eV at 300 K. The two states' parabolas cross 0.04 eV up, which is the classical barrier to capture without light. Any error in HSE06's gap passes into these energies. Stiff modes rule the phonons' mean energy, so the Huang–Rhys factor is a lower bound. This isn't the light of a transition within Ag's own d or f shells, which wasn't calculated. By these energies so much of what the capture frees goes to phonons that it would hardly give light, so its peak and width are only for information. In our tests in GaN, this method's emission peaks were 0.15 to 0.9 eV too low.", "At a charge of 0 at least one starting structure didn't settle, or rearranged the whole cell, and is left out. Where Ag has a partly filled d or f shell, its levels are less sure, since r²SCAN misplaces such a shell.", "These further numbers aren't settled. A state at a charge of 0 isn't counted, since this method can't put a further, loosely held hole on the same footing as the trapped first one. If it is counted, then by r²SCAN's own states, at 0, −1 and −2, without the trapped one, (0/−1) lies 0.75 eV above the valence-band top.", "By this method a hole also traps itself in the perfect crystal, by 1.46 eV, so no more than the rest of its depth binds it to the defect.", "These numbers aren't settled, and are only for information. With the Fermi level at the valence-band top, the formation energy came out at 0.59 eV or less at a charge of 0. A bound isn't a run's energy, but that of the next charge with a weakly bound carrier added.", "F₂ is taken as no richer than at 1000 K and 1 bar, and all else is at 0 K. With the Fermi level less than 3.15 eV below the conduction-band bottom its energy is below zero, so it would form until it had pushed the Fermi level back."]}, "run_times": {"this_property": ["Our DFT code, r²SCAN single point, 7 runs: from 4 s (6 atoms, 96 k-points) to 88 s (48 atoms, 1 k-point, spin-polarised, charged cell) on 4 vCPUs, summing to 4.3 min.", "Our DFT code, HSE06 single point with band energies (6 atoms, 108 k-points, bands at 2 k-points): 16 s on 16 vCPUs (Intel Xeon).", "Our DFT code, r²SCAN single point with band energies (6 atoms, 216 k-points, bands at 4 k-points): 4 s on 4 vCPUs (AMD EPYC).", "Our DFT code, r²SCAN DFPT Γ-point phonons, permittivity and Born charges with their ground state (6 atoms, 150 k-points, further k-points of its own for the field's response): 51 s on 4 vCPUs (Intel Xeon).", "pydefect, finite-size charge corrections, 24 runs: 2 to 4 s each on 4 vCPUs, summing to 65 s.", "Our DFT code, r²SCAN single point with band energies (6 atoms, 216 k-points, bands at 18 k-points): 11 s on 4 vCPUs (Intel Xeon).", "Its runs, timed or not, include those on the perfect crystal, and any on an element, but not those behind its hull of competing phases."]}}